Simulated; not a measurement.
{"formula": "NiTe2", "space_group": "P-3m1", "property": "a calculation that gave no result", "of": "relaxed structure and ground state", "method": {"name": "MS2", "program": "VASP 6.6.1", "in_general": "The crystal is relaxed with density functional theory in VASP, a plane-wave PAW code, using MS2, a meta-GGA functional, with spin. DFT starts from a learned potential's guess (PET-MAD or PET-OMat) where that lies near the starting structure, and from the starting structure too where the guess goes far. A few collinear magnetic orders are tried wherever a moment survives, and the relaxation keeps the starting symmetry unless such an order lowers it. All this is at 0 K, for perfectly ordered crystals, without zero-point energy, spin–orbit coupling, a Hubbard U or long-range dispersion forces. VASP gives the energies, forces and stresses, and our own optimiser moves the atoms and the cell, with the stress corrected for the finite cutoff. In our tests, runs on one structure settled in states up to 0.17 eV per atom apart, and volumes were up to 8% too small."}, "notes": ["Its times may leave out other runs that it had begun."], "structure": {"relaxed_in": null, "starting_structure": "a measured one from the Crystallography Open Database", "before_relaxation": {"space_group": "P-3m1", "cell": {"a": 3.869, "c": 5.308}, "sites": [["Ni", "1a", 0, 0, 0], ["Te", "2d", "1/3", "2/3", 0.25]]}}, "notes_on_the_results": {"notes": ["The electrons settled in another state when the bands were calculated."]}, "run_times": {"this_calculation": ["VASP, MS2 single point, 6 runs (light settings): from 1.8 min (3 atoms, 384 k-points) to 17 min (6 atoms, 192 k-points, spin-polarised) on 4 vCPUs (AMD EPYC), summing to 47 min.", "VASP, MS2 single point (12 atoms, 96 k-points, spin-polarised, light settings): 8.7 min on 16 vCPUs (Intel Xeon).", "The learned potential PET-OMat, finite-difference Hessian to precondition DFT's relaxation, 4 runs (3 atoms): 6 to 11 s each on 4 vCPUs, summing to 33 s.", "VASP, MS2 relaxation, 3 runs (3 atoms, 4 steps): from 6.0 min (2,112 k-points) to 34 min (1,920 k-points, spin-polarised) on 16 vCPUs, summing to 48 min.", "VASP, MS2 relaxation (3 atoms, 384 k-points, 5 steps): 8.9 min on 4 vCPUs (AMD EPYC).", "VASP, MS2 single point with band energies, 2 runs (3 atoms, 1,920 k-points, bands at 198 k-points, spin-polarised): 6.2 to 6.9 min each on 16 vCPUs (Intel Xeon).", "Together these used 23 vCPU-hours."]}}